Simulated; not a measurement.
{"reaction": "[MoO₂(OH)₂(H₂O)] + H⁺ + e⁻ ⇌ [MoO(OH)₃(H₂O)]", "what": "Reduction of Mo(VI) with only water's ligands, at a net charge of 0, to Mo(V), with a proton for each electron", "about": "An equilibrium in water at 25 °C and infinite dilution, of the sort that decides what wet etches, cleans and polishes dissolve and keep in solution. A complex here has one central atom, and is given in its lowest form found, with whatever number of bound waters that has. Ions and ligands are crossed to fill series, so many of these species would really precipitate, polymerise or react further, or form too slowly to be seen, and none of that is considered.", "series": ["Reduction of M(VI) with only water's ligands, at a net charge of 0, to M(V), with a proton for each electron", "Reduction of Mo(VI) with only water's ligands, at a net charge of q, to Mo(V), with a proton for each electron"], "method": {"solvent": "There are two models of the water, both inside a continuum. The fuller one gives each solute 12 explicit outer waters, beyond any that are bound to its centre. The other has no outer waters. The continuum has no hydrogen bonds, and hydrates small or highly charged ions too weakly, so without outer waters a reaction that neutralises charge is often too favourable by many powers of ten.", "structures": "The learned potential OrbMol-v2, with a cheap continuum and corrections from DFT, searched the number of bound waters, the donors, the protons' places, the shape and the conformation. The lowest forms were then relaxed in B3LYP-D4 by PySCF, in C-PCM water with SMD's radii, with def2-SVP on H to F, def2-TZVP on heavier atoms (less the main groups' f functions), and diffuse functions on N, chalcogens and halogens. They were ranked by their free energy in ωB97M-V, the main method, less 8 kJ/mol for each bound water, which is our estimate of its gain from outer waters. The lowest was given outer waters, as were any close second and any likely form with one or two more bound waters, which may last only among outer ones. The lowest of those was then taken, by that method and the potential's vibrations, or by DFT's own where those were in doubt. It's used in every method. The model with no outer waters uses the form from which that cluster was begun, which needn't be its own lowest. Except under its clusters, a species is described below as it is with no outer waters.", "outer_waters": "The learned potential searched about 250 arrangements of the outer waters on that form, and B3LYP-D4 relaxed the whole of the likeliest cluster in which the solute keeps its protons and ligands. Its vibrations are from one-sided differences of DFT's forces, less the potential's estimate of their anharmonic error. A solute X has the chemical potential of X(H₂O)₁₂, less that of (H₂O)₁₂ at a twelfth of the liquid's concentration. One minimum so stands for the liquid's many arrangements. Bound waters may come off as it relaxes, which leaves more than 12 outer ones, and those further ones are subtracted at water's own chemical potential. The solute's conformation isn't searched again among the waters, so it may keep an inner hydrogen bond that they would really open. A free ligand, or an ion with only water's ligands, usually has the mean of two or three independent searches. Any CCSD(T) value with outer waters is ωB97M-V's, plus what CCSD(T) changes in the reaction without them, in which each proton is for this counted as H₃O⁺ less H₂O. There is none if a species has another form among the waters.", "free_energies": "All methods share the terms for nuclear motion: a rigid rotor with B3LYP-D4's unscaled harmonic vibrations, from differences of its forces, with Grimme's free-rotor entropy for modes under about 100 cm⁻¹. Small imaginary wavenumbers, which waters' nearly free turns often give, count as real. The terms include the spin's multiplicity and the symmetry number, which for a complex and its clusters is that of its donors on the nearest ideal polyhedron, halved if it's chiral and its ligand isn't. A linear complex has the whole molecule's, if that is larger. Other forms, conformers and orbital degeneracy aren't counted. Solutes are at 1 mol/L, and water is the pure liquid.", "stand_ins": "So it searched again, with a closed-shell element standing in for the centre, for the outer waters of [MoO₂(OH)₂(H₂O)], and for the outer waters of [MoO(OH)₃(H₂O)]. DFT relaxed both results with the real element, and the second was taken if it was clearly lower or a new form.", "energies": "Final energies are single points by PySCF, in the def2-TZVPD basis with density fitting, in SMD's continuum of water at 25 °C, with SMD18's radii for Br and I and at least 2 Å for each metal. Elements past Kr have def2's scalar-relativistic core potentials, and there is no other relativity, no spin–orbit coupling and no counterpoise correction. The second continuum is C-PCM, with 1.2 times the van der Waals radii (1.32 Å for H, and at least 2.4 Å for metals) and no surface tensions. The values in a vacuum are on the same structures. There most ions with two or more negative charges don't bind their last electrons, which only the basis holds in. Open shells are unrestricted. Several fillings of the centre's open shell were tried where its levels lie close.", "water": "With outer waters, a water molecule's chemical potential is the step from (H₂O)₁₂ to (H₂O)₁₃, by the means of about 16 searches of each. Without them, it's that of one molecule in the continuum, at 55.34 mol/L.", "electrons": "The electron is at the standard hydrogen electrode, with H₂ gas at 1 bar calculated in the same method.", "properties": "Charges, spins and Wiberg's bond orders are of ωB97M-V's orbitals in SMD, in intrinsic atomic orbitals that are built on the free atoms' Hartree–Fock orbitals. The frontier levels are that calculation's too, where the lowest empty one is often a diffuse state, and the dipole is about the centre of mass.", "tests": "Of 464 species that were searched again with twice the starts, 13 came out over 14 kJ/mol lower with outer waters, which is 2.5 powers of ten in a constant, and 13 as much higher. The largest fall was 25 kJ/mol. Of 925 searches of outer waters on ions that had several, 1 ended over 25 kJ/mol above their middle one, or the lower of two. Such a stray is left out, but wouldn't be noticed in a complex with a ligand, which nearly always has only one. In 189 reactions with no outer waters, ωB97M-V/def2-QZVPPD was 2.9 kJ/mol from the main method on average (4.2% of their free energies' mean size). In 189 reactions with no outer waters, ωB97M-V by Psi4 was 0.9 kJ/mol from the main method on average (1.3% of their free energies' mean size).", "runs": "The runs below include those on rival forms, whose warnings needn't apply to the forms that are used."}, "results": [{"model": "with 12 outer waters", "equation": "[MoO₂(OH)₂(H₂O)] + H⁺ + e⁻ ⇌ [MoO(OH)₃(H₂O)]", "known_error": "Against 76 potentials that were measured, or follow from measured constants, ωB97M-V's values with 12 outer waters were 0.20 V off on average (34% of their mean size), with a mean error of +0.12. The other methods' average misses were: PBE0-D3(BJ) 0.19, r²SCAN-D4 0.31, CCSD(T) 0.08 (on 12). Between like-charged cases that differ only in the ion or the ligand, the 104 changes were off by 35% of their measured mean size, and 96% of the 83 of 0.2 V or more had the right sign. Within one oxidation state, the 46 changes were off by 14% of their measured mean size, and 100% of the 35 of 0.2 V or more had the right sign. The check of ωB97M-V, whose marks were 0.3 V, 50% and 85%, was passed. For the 4 with this case's charges, the mean error was +0.08. For the 47 with only water's ligands, the mean error was +0.14, with a standard deviation of 0.27. Too few have this ion to give an error for those.", "scatter": "Independent searches of one solute's outer waters scatter by about 6 kJ/mol, which here is a standard deviation of about 0.06 in the value.", "standard potential against the hydrogen electrode, in V": {"ωB97M-V": 0.4, "PBE0-D3(BJ)": 0.24, "r²SCAN-D4": -0.1}, "agreement": "The 3 methods differ in sign, and span 0.50, or 125% of ωB97M-V's value. They share the structures and the model of the water, whose errors aren't in that spread."}, {"model": "with no outer waters", "equation": "[MoO₂(OH)₂(H₂O)] + H⁺ + e⁻ ⇌ [MoO(OH)₃(H₂O)]", "known_error": "Against 76 potentials that were measured, or follow from measured constants, ωB97M-V's values with no outer waters were 0.47 V off on average (83% of their mean size), with a mean error of +0.43. The other methods' average misses were: PBE0-D3(BJ) 0.36, r²SCAN-D4 0.27, LC-ωPBE-D3(BJ) 0.44, CCSD(T) 0.29 (on 12). Between like-charged cases that differ only in the ion or the ligand, the 104 changes were off by 29% of their measured mean size, and 99% of the 83 of 0.2 V or more had the right sign. Within one oxidation state, the 46 changes were off by 18% of their measured mean size, and 100% of the 35 of 0.2 V or more had the right sign. The check of ωB97M-V, whose marks were 0.3 V, 50% and 85%, was missed. For the 4 with this case's charges, the mean error was +0.25. For the 47 with only water's ligands, the mean error was +0.43, with a standard deviation of 0.37. Too few have this ion to give an error for those.", "standard potential against the hydrogen electrode, in V": {"ωB97M-V": 0.19, "PBE0-D3(BJ)": 0.06, "r²SCAN-D4": -0.28, "LC-ωPBE-D3(BJ)": 0.28}, "agreement": "The 4 methods differ in sign, and span 0.56, or 295% of ωB97M-V's value. They share the structures and the model of the water, whose errors aren't in that spread.", "in_another_continuum": {"ωB97M-V in C-PCM": 0.17}}], "change_per_unit_of_pH_V": -0.059, "free_energy's_parts_kJ_per_mol, with H₂ as the reductant": {"ωB97M-V energy in a vacuum": -54.2, "ωB97M-V SMD solvation": 8.2, "B3LYP-D4 nuclear motion, with spin and symmetry": 28.1, "total with no outer waters": -18.0, "ωB97M-V change to the model with outer waters": -20.4, "total with 12 outer waters": -38.4}, "species": [{"species": "[MoO₂(OH)₂(H₂O)]", "spin": "singlet", "coordination_number": 5, "shape": "distorted trigonal bipyramidal", "opposite_each_other": ["H₂O and O"], "bonds_to_the_centre": [{"donor": "O", "B3LYP-D4_lengths_Å": [1.7, 1.703], "ωB97M-V_bond_orders": [1.75, 1.68]}, {"donor": "OH", "B3LYP-D4_lengths_Å": [1.896, 1.897], "ωB97M-V_bond_orders": [0.8, 0.8]}, {"donor": "H₂O", "B3LYP-D4_lengths_Å": [2.483], "ωB97M-V_bond_orders": [0.14]}], "ωB97M-V_charges_e": {"Mo": 1.93, "O, on average": -0.63, "OH, on average": -0.39, "H₂O": 0.1}, "most_positive_proton": {"on": "O", "ωB97M-V_charge_e": 0.43, "B3LYP-D4_bond_length_Å": 0.971}, "ωB97M-V_levels_eV": {"highest filled": -11.196, "lowest empty": 0.038}, "ωB97M-V_dipole_D": 10.47, "ωB97M-V_SMD_solvation_energy_kJ_per_mol": -120.3, "B3LYP-D4_zero_point_energy_kJ_per_mol": 149.5, "symmetry_number": 1, "searched": {"relaxations by the learned potential": 264, "constitutions ranked by DFT": 19, "forms that DFT began to relax": 7}, "other_forms": [{"form": "[MoO₂(OH)₂]", "spin": "singlet", "shape": "tetrahedral", "donors": {"O": 2, "OH": 2}, "free_energy_above_it_with_no_outer_waters_kJ_per_mol": {"ωB97M-V": -6.1, "PBE0-D3(BJ)": -9.2, "r²SCAN-D4": -2.3, "LC-ωPBE-D3(BJ)": -9.4}}, {"form": "[MoO₂(OH)₂(H₂O)₂]", "spin": "singlet", "shape": "octahedral", "donors": {"O": 2, "OH": 2, "H₂O": 2}, "free_energy_above_it_with_no_outer_waters_kJ_per_mol": {"ωB97M-V": 10.7, "PBE0-D3(BJ)": 14.3, "r²SCAN-D4": 7.0, "LC-ωPBE-D3(BJ)": 12.9}}], "B3LYP-D4_harmonic_wavenumbers_cm⁻¹": "111 156 181 202 210 256 265 292 318 346 366 402 536 640 646 742 755 931 989 1578 3741 3752 3753 3829", "B3LYP-D4_atoms_Å": "Mo 0.000 0.000 0.000; O 0.804 1.392 0.551; O -1.638 0.189 0.939; O -1.426 -1.847 -0.848; O 0.931 -1.327 0.521; O 0.108 0.292 -1.870; H -2.225 -0.588 0.946; H -2.101 -1.608 -1.504; H -0.927 -2.577 -1.249; H -0.112 -0.449 -2.461", "forms_compared_with_outer_waters": {"about": "Each is from its own search, and as DFT left it. Their free energies are by ωB97M-V and the learned potential's vibrations, and are unsure by about 10 kJ/mol. ", "forms": [{"form": "[MoO₂(OH)₂(H₂O)]", "spin": "singlet", "shape": "trigonal bipyramidal", "donors": {"O": 2, "OH": 2, "H₂O": 1}, "free_energy_kJ_per_mol": 0}, {"form": "[MoO₂(OH)₂(H₂O)₂]", "spin": "singlet", "shape": "octahedral", "donors": {"O": 2, "OH": 2, "H₂O": 2}, "free_energy_kJ_per_mol": 9}]}, "its_clusters_with_outer_waters": [{"hydrogen_bonds_given_to_the_outer_waters": 4, "hydrogen_bonds_taken_from_them": 5, "ωB97M-V_charge_on_them_e": 0.09, "B3LYP-D4_bonds_to_the_centre_Å": {"O": [1.704, 1.709], "OH": [1.871, 1.904], "H₂O": [2.471]}, "ωB97M-V_chemical_potential_less_that_with_no_outer_waters_kJ_per_mol": 11.8}, {"hydrogen_bonds_given_to_the_outer_waters": 4, "hydrogen_bonds_taken_from_them": 5, "ωB97M-V_charge_on_them_e": 0.13, "B3LYP-D4_bonds_to_the_centre_Å": {"O": [1.706, 1.715], "OH": [1.875, 1.879], "H₂O": [2.465]}, "ωB97M-V_chemical_potential_less_that_with_no_outer_waters_kJ_per_mol": 10.9}], "the_first_cluster's_B3LYP-D4_atoms_Å": "Mo 0.000 0.000 0.000; O -0.991 1.375 -0.173; O -1.105 -1.073 1.064; O 1.189 -2.166 0.014; O 1.405 0.540 0.810; O 0.282 -0.324 -1.855; H -0.749 -1.691 1.786; H 0.567 -2.922 -0.149; H 1.772 -2.173 -0.786; H 1.033 -0.914 -2.156; O -0.269 -2.588 3.025; H -0.677 -3.467 2.989; H 0.699 -2.744 2.908; O 2.400 -2.765 2.342; H 2.815 -3.641 2.336; H 2.042 -2.628 1.426; O 2.219 -2.015 -2.473; H 3.201 -1.944 -2.595; H 1.907 -2.885 -2.812; O 3.863 -0.424 1.798; H 3.519 -1.296 2.092; H 3.063 0.015 1.444; O -1.013 -3.255 -4.822; H -1.644 -3.942 -5.084; H -0.355 -3.715 -4.247; O 0.835 -4.314 -3.086; H 0.369 -4.395 -2.215; H 1.221 -5.184 -3.265; O 5.630 -0.567 -0.279; H 4.989 -0.557 0.479; H 6.454 -0.918 0.091; O -2.071 -1.408 -3.045; H -1.265 -0.977 -2.693; H -1.732 -2.065 -3.699; O 4.894 -1.689 -2.654; H 5.384 -2.520 -2.749; H 5.174 -1.323 -1.776; O -0.442 -4.225 -0.669; H -1.333 -3.777 -0.687; H -0.534 -4.997 -0.091; O -2.663 -2.717 -0.701; H -2.523 -2.258 -1.568; H -2.286 -2.098 -0.043; O -0.199 1.761 -3.650; H -0.203 1.349 -4.527; H -0.021 1.019 -3.032"}, {"species": "[MoO(OH)₃(H₂O)]", "spin": "doublet", "spins_tried": ["doublet"], "ωB97M-V_⟨S²⟩": 0.755, "coordination_number": 5, "shape": "distorted trigonal bipyramidal", "opposite_each_other": ["H₂O and OH"], "bonds_to_the_centre": [{"donor": "O", "B3LYP-D4_lengths_Å": [1.694], "ωB97M-V_bond_orders": [1.79]}, {"donor": "OH", "B3LYP-D4_lengths_Å": [1.934, 1.94, 1.941], "ωB97M-V_bond_orders": [0.76, 0.72, 0.72]}, {"donor": "H₂O", "B3LYP-D4_lengths_Å": [2.186], "ωB97M-V_bond_orders": [0.29]}], "ωB97M-V_charges_e": {"Mo": 1.84, "OH, on average": -0.47, "O": -0.63, "H₂O": 0.2}, "ωB97M-V_spin_on_the_centre": 0.99, "most_positive_proton": {"on": "O", "ωB97M-V_charge_e": 0.447, "B3LYP-D4_bond_length_Å": 0.973}, "ωB97M-V_levels_eV": {"highest filled": -9.042, "lowest empty": 0.038}, "ωB97M-V_dipole_D": 5.9, "ωB97M-V_SMD_solvation_energy_kJ_per_mol": -112.2, "B3LYP-D4_zero_point_energy_kJ_per_mol": 178.0, "symmetry_number": 1, "searched": {"relaxations by the learned potential": 264, "constitutions ranked by DFT": 15, "forms that DFT began to relax": 6}, "other_forms": [{"form": "[MoO(OH)₃(H₂O)₂]", "spin": "doublet", "shape": "octahedral", "donors": {"O": 1, "OH": 3, "H₂O": 2}, "free_energy_above_it_with_no_outer_waters_kJ_per_mol": {"ωB97M-V": 12.3, "PBE0-D3(BJ)": 17.5, "r²SCAN-D4": 11.6, "LC-ωPBE-D3(BJ)": 15.5}}], "B3LYP-D4_harmonic_wavenumbers_cm⁻¹": "106 149 184 191 227 240 262 288 321 332 353 395 422 575 595 630 656 755 767 965 989 1573 3720 3752 3754 3760 3795", "B3LYP-D4_atoms_Å": "Mo 0.000 0.000 0.000; O -1.922 -0.132 0.171; O 0.123 -1.294 1.441; O -0.082 1.937 0.074; O 0.338 -0.626 -1.537; O 2.058 0.403 0.615; H -0.724 -1.668 1.739; H -2.445 0.586 -0.224; H -0.958 2.357 0.077; H 2.315 1.331 0.759; H 2.416 -0.110 1.361", "forms_compared_with_outer_waters": {"about": "Each is from its own search, and as DFT left it. Their free energies are by ωB97M-V and the learned potential's vibrations, and are unsure by about 10 kJ/mol. ", "forms": [{"form": "[MoO(OH)₃(H₂O)]", "spin": "doublet", "shape": "trigonal bipyramidal", "donors": {"OH": 3, "O": 1, "H₂O": 1}, "free_energy_kJ_per_mol": 0}, {"form": "[MoO(OH)₃(H₂O)₂]", "spin": "doublet", "shape": "octahedral", "donors": {"O": 1, "OH": 3, "H₂O": 2}, "free_energy_kJ_per_mol": 7}]}, "its_clusters_with_outer_waters": [{"hydrogen_bonds_given_to_the_outer_waters": 5, "hydrogen_bonds_taken_from_them": 6, "ωB97M-V_charge_on_them_e": 0.0, "B3LYP-D4_bonds_to_the_centre_Å": {"O": [1.686], "OH": [1.956, 1.964, 1.967], "H₂O": [2.107]}, "ωB97M-V_chemical_potential_less_that_with_no_outer_waters_kJ_per_mol": -11.5}, {"hydrogen_bonds_given_to_the_outer_waters": 5, "hydrogen_bonds_taken_from_them": 5, "ωB97M-V_charge_on_them_e": 0.06, "B3LYP-D4_bonds_to_the_centre_Å": {"O": [1.688], "OH": [1.952, 1.966, 1.971], "H₂O": [2.087]}, "ωB97M-V_chemical_potential_less_that_with_no_outer_waters_kJ_per_mol": -6.6}], "the_first_cluster's_B3LYP-D4_atoms_Å": "Mo 0.000 0.000 0.000; O -1.940 0.125 0.297; O 0.073 -0.985 1.689; O -0.040 1.904 -0.479; O 0.173 -1.000 -1.346; O 2.000 0.444 0.492; H -0.733 -1.462 2.017; H -2.374 0.890 -0.140; H -0.933 2.273 -0.672; H 2.330 1.388 0.661; H 2.415 -0.150 1.182; O 2.703 0.555 4.497; H 3.279 1.301 4.273; H 1.790 0.852 4.253; O -2.689 3.530 1.994; H -2.784 2.631 2.409; H -3.325 4.107 2.441; O 2.664 -1.266 2.427; H 1.687 -1.392 2.341; H 2.768 -0.669 3.210; O 0.124 3.301 1.957; H -0.813 3.573 2.063; H 0.129 2.845 1.085; O -2.675 2.665 -0.596; H -3.235 3.116 -1.245; H -2.813 3.116 0.272; O 0.155 1.078 3.615; H 0.198 1.885 3.044; H 0.187 0.331 2.975; O -3.396 -2.147 0.314; H -4.337 -1.924 0.375; H -2.926 -1.278 0.229; O 1.922 3.428 -1.560; H 1.153 2.882 -1.253; H 1.558 4.311 -1.726; O -2.045 -2.401 2.689; H -2.641 -2.394 1.900; H -2.476 -1.811 3.326; O -2.642 0.960 2.883; H -1.775 0.979 3.339; H -2.422 0.579 2.002; O 2.911 2.855 0.917; H 2.669 3.234 0.036; H 2.281 3.263 1.535; O 4.038 -3.649 2.675; H 3.530 -2.806 2.613; H 3.695 -4.084 3.470"}], "run_times": ["a search by a learned potential (OrbMol-v2, with a cheap continuum), with single points by B3LYP-D4 in C-PCM water in PySCF, 3 runs (3 to 14 atoms): 18 to 127 s each on 8 vCPUs (AMD EPYC).", "relaxation of the likeliest forms by B3LYP-D4 in C-PCM water, in PySCF, 3 runs (13 to 14 atoms): 57 to 350 s each on 8 vCPUs (AMD EPYC, Intel Xeon).", "a search by a learned potential (OrbMol-v2, with a cheap continuum), with single points and forces by B3LYP-D4 in C-PCM water in PySCF, 2 runs (14 to 16 atoms): 176 to 196 s each on 8 vCPUs (AMD EPYC).", "relaxation of the likeliest forms by B3LYP-D4 in C-PCM water, in PySCF (3 atoms): 17 s on 4 vCPUs (AMD EPYC).", "vibrations by B3LYP-D4 in C-PCM water, in PySCF, 5 runs (2 to 11 atoms): 5 to 342 s each on 4 vCPUs (AMD EPYC).", "def2-TZVPD single points in PySCF, in four functionals in SMD water, and in ωB97M-V also in C-PCM and a vacuum, 11 runs (2 to 14 atoms): 5 to 383 s each on 4 vCPUs (AMD EPYC).", "vibrations by B3LYP-D4 in C-PCM water, in PySCF, 2 runs (13 to 14 atoms): 214 to 215 s each on 16 vCPUs (AMD EPYC).", "a search for forms with more bound waters by a learned potential (OrbMol-v2, with a cheap continuum), with single points by B3LYP-D4 in C-PCM water in PySCF (16 atoms): 39 s on 8 vCPUs (AMD EPYC).", "a search of outer waters by a learned potential (OrbMol-v2, with a cheap continuum), 8 runs (46 to 50 atoms): 547 to 1,144 s each on 32 vCPUs (AMD EPYC, Intel Xeon).", "relaxation with outer waters by B3LYP-D4 in C-PCM water, in PySCF, 16 runs (46 to 50 atoms): 554 to 1,419 s each on 16 vCPUs (AMD EPYC, Intel Xeon).", "a search of outer waters by a learned potential (OrbMol-v2, with a cheap continuum), with a closed-shell stand-in for the centre, 8 runs (46 to 50 atoms): 567 to 1,173 s each on 32 vCPUs (AMD EPYC, Intel Xeon).", "def2-TZVPD single points in PySCF, in three functionals in SMD water, 8 runs (46 to 50 atoms): 885 to 1,502 s each on 16 vCPUs (AMD EPYC, Intel Xeon).", "vibrations with outer waters by B3LYP-D4 in C-PCM water, in PySCF, 8 runs (46 to 47 atoms): 984 to 1,770 s each on 32 vCPUs (AMD EPYC, Intel Xeon).", "relaxation by B3LYP-D4 in C-PCM water, in PySCF (2 atoms): 17 s on 4 vCPUs (AMD EPYC)."]}